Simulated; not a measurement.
{"formula": "SrMnGe2O6", "space_group": "C2/c", "property": "phonon spectrum", "method": {"name": "harmonic phonons by finite displacements in r²SCAN+U", "program": "The DFT code for the forces and phonopy 4.13 for the interpolation, with our own scripts for the force constants and sums", "known_error": "In our tests of r²SCAN on magnetic insulators, mostly with a U, the highest optical frequency at Γ, without any longitudinal shift, was typically 1% from the measured one and at worst 35% (17 crystals), and the entropy, which lacks the spins' part, up to 22% too low (4)."}, "notes": ["The force constants are from frozen waves at 6 distinct wavevectors, on a superlattice that is at least 11 Å across.", "The LO–TO splitting is from Born charges and ε∞ found by perturbation theory with PBEsol+U, on the crystal as relaxed in PBEsol+U, with a U of 3.9 eV on Mn, so the longitudinal modes and the highest frequency are less sure than the rest.", "The optical frequencies at Γ are without the shift of the longitudinal modes.", "The sums over the modes are given whether or not the crystal survives to each temperature, and leave out anharmonicity, thermal expansion and the spins' part.", "An instability between the calculated wavevectors could be missed, as could a weak one to a uniform strain.", "The Debye temperature is that of a Debye spectrum with the same mean frequency, and can lie far from the usual one, which rests on the sound waves.", "The dispersion's lines are in the reciprocal axes of the conventional cell, and run from Γ up to the wave that doubles the primitive cell. A point with * is interpolated, which is least sure for the lowest branches, and can make a real mode imaginary. At ζ = 0 the longitudinal modes have their shift for that direction.", "Wavevectors q are in the reciprocal axes of the conventional cell.", "The remaining notes are on the crystal's structure and ground state.", "In our tests on oxides of divalent Mn or Ni, the gap in r²SCAN with a U was mostly too narrow, by up to 1.8 eV.", "r²SCAN+U can choose the wrong magnetic order, or give one to a crystal that really has none."], "values": {"has_imaginary_modes": false, "highest_frequency_cm-1": 878, "optical_frequencies_at_gamma_cm-1": [68, 85, 100, 114, 115, 126, 136, 140, 141, 153, 155, 175, 176, 193, 195, 213, 216, 219, 226, 234, 235, 252, 254, 261, 264, 266, 270, 285, 295, 308, 309, 338, 339, 348, 360, 372, 382, 384, 395, 413, 419, 462, 483, 484, 521, 689, 690, 739, 743, 766, 792, 794, 801, 812, 821, 822, 826], "highest_longitudinal_frequency_at_gamma_cm-1": 854, "frequencies_at_zone_boundary_cm-1": {"q = (1/2, 1/2, 0)": [53, 67, 70, 78, 98, 109, 112, 114, 125, 134, 142, 144, 153, 168, 168, 185, 195, 198, 200, 209, 220, 221, 234, 235, 251, 256, 258, 260, 267, 274, 287, 292, 315, 325, 330, 345, 355, 360, 368, 374, 406, 409, 410, 432, 463, 481, 498, 527, 689, 690, 744, 750, 781, 794, 796, 804, 818, 821, 822, 864], "q = (1, 0, 0)": [66, 82, 92, 93, 96, 106, 108, 113, 137, 140, 140, 148, 160, 176, 183, 183, 189, 195, 198, 208, 209, 219, 220, 239, 244, 253, 256, 264, 275, 280, 290, 295, 316, 323, 323, 333, 348, 358, 365, 377, 393, 397, 424, 435, 477, 478, 491, 532, 689, 690, 748, 760, 776, 780, 797, 797, 815, 819, 824, 878], "q = (0, 0, 1/2)": [72, 72, 82, 82, 99, 99, 108, 108, 134, 134, 154, 154, 160, 160, 173, 173, 200, 200, 218, 218, 227, 227, 232, 232, 250, 250, 256, 256, 269, 269, 288, 288, 314, 314, 329, 329, 348, 348, 382, 382, 414, 414, 442, 442, 475, 475, 501, 501, 727, 727, 747, 747, 788, 788, 798, 798, 817, 817, 820, 820], "q = (1/2, 1/2, 1/2)": [72, 80, 91, 96, 110, 114, 116, 125, 126, 142, 144, 144, 155, 160, 182, 190, 192, 192, 211, 214, 220, 232, 235, 242, 242, 245, 255, 261, 263, 267, 282, 296, 318, 324, 326, 336, 342, 349, 364, 367, 411, 424, 424, 442, 472, 484, 505, 506, 725, 729, 740, 747, 780, 782, 802, 805, 812, 817, 822, 834], "q = (1, 0, 1/2)": [90, 90, 99, 99, 122, 122, 129, 129, 138, 138, 144, 144, 157, 157, 168, 168, 198, 198, 209, 209, 226, 226, 238, 238, 250, 250, 255, 255, 269, 269, 286, 286, 316, 316, 333, 333, 352, 352, 367, 367, 396, 396, 439, 439, 472, 472, 513, 513, 729, 729, 738, 738, 778, 778, 809, 809, 811, 811, 834, 834]}, "dispersion_cm-1": {"(ζ, 0, 0)": {"ζ = 0": [0, 0, 0, 68, 95, 100, 114, 115, 126, 136, 140, 141, 153, 155, 175, 176, 193, 210, 216, 218, 226, 228, 234, 235, 252, 254, 261, 264, 270, 285, 295, 298, 308, 315, 338, 340, 348, 365, 372, 382, 384, 395, 413, 419, 462, 483, 507, 521, 689, 690, 739, 743, 792, 794, 801, 804, 821, 822, 826, 852], "ζ = 1/2*": [49, 56, 83, 85, 94, 104, 105, 120, 125, 134, 136, 146, 150, 163, 173, 189, 191, 202, 204, 212, 221, 229, 232, 238, 247, 254, 257, 265, 274, 285, 287, 294, 312, 321, 326, 341, 349, 365, 367, 378, 386, 399, 414, 430, 468, 482, 500, 526, 689, 690, 744, 749, 783, 790, 802, 803, 811, 822, 823, 868], "ζ = 1": [66, 82, 92, 93, 96, 106, 108, 113, 137, 140, 140, 148, 160, 176, 183, 183, 189, 195, 198, 208, 209, 219, 220, 239, 244, 253, 256, 264, 275, 280, 290, 295, 316, 323, 323, 333, 348, 358, 365, 377, 393, 397, 424, 435, 477, 478, 491, 532, 689, 690, 748, 760, 776, 780, 797, 797, 815, 819, 824, 878]}, "(0, ζ, 0)": {"ζ = 0": [0, 0, 0, 68, 85, 100, 114, 115, 126, 136, 139, 142, 153, 167, 175, 176, 193, 195, 213, 216, 219, 228, 234, 235, 252, 254, 261, 264, 266, 272, 285, 304, 308, 309, 338, 339, 361, 372, 381, 384, 395, 402, 419, 445, 470, 483, 484, 521, 689, 690, 739, 761, 766, 792, 794, 812, 820, 821, 822, 854], "ζ = 1/2*": [49, 62, 78, 86, 98, 98, 109, 111, 112, 140, 144, 148, 150, 168, 176, 188, 193, 194, 205, 209, 210, 224, 233, 240, 245, 246, 256, 266, 270, 279, 287, 290, 311, 326, 328, 346, 356, 361, 361, 385, 396, 410, 417, 437, 474, 477, 491, 529, 689, 690, 743, 761, 769, 789, 795, 806, 815, 820, 825, 867], "ζ = 1": [66, 82, 92, 93, 96, 106, 108, 113, 137, 140, 140, 148, 160, 176, 183, 183, 189, 195, 198, 208, 209, 219, 220, 239, 244, 253, 256, 264, 275, 280, 290, 295, 316, 323, 323, 333, 348, 358, 365, 377, 393, 397, 424, 435, 477, 478, 491, 532, 689, 690, 748, 760, 776, 780, 797, 797, 815, 819, 824, 878]}, "(0, 0, ζ)": {"ζ = 0": [0, 0, 0, 68, 86, 100, 114, 115, 126, 136, 140, 141, 153, 155, 175, 179, 193, 195, 213, 216, 219, 226, 234, 235, 252, 254, 261, 264, 270, 274, 285, 295, 308, 335, 338, 348, 360, 372, 382, 384, 395, 413, 419, 434, 462, 483, 484, 521, 690, 739, 740, 743, 785, 792, 794, 801, 821, 822, 822, 826], "ζ = 1/4*": [46, 47, 72, 79, 91, 114, 115, 119, 120, 126, 144, 149, 155, 156, 166, 181, 184, 201, 212, 221, 222, 234, 234, 239, 250, 252, 256, 260, 269, 276, 278, 296, 309, 322, 332, 342, 350, 373, 377, 378, 400, 417, 433, 438, 469, 480, 490, 515, 705, 735, 742, 748, 785, 791, 796, 799, 817, 820, 821, 823], "ζ = 1/2": [72, 72, 82, 82, 99, 99, 108, 108, 134, 134, 154, 154, 160, 160, 173, 173, 200, 200, 218, 218, 227, 227, 232, 232, 250, 250, 256, 256, 269, 269, 288, 288, 314, 314, 329, 329, 348, 348, 382, 382, 414, 414, 442, 442, 475, 475, 501, 501, 727, 727, 747, 747, 788, 788, 798, 798, 817, 817, 820, 820]}}, "density_of_states": {"bin_width_cm-1": 50, "percent_of_modes": [0, 7, 12, 10, 12, 11, 8, 6, 5, 5, 2, 0, 0, 1, 4, 6, 8, 1]}, "mean_frequency_cm-1": 360, "mean_frequency_by_element_cm-1": {"Sr": 138, "Mn": 196, "Ge": 294, "O": 447}, "debye_temperature_of_the_mean_frequency_K": 691, "widest_gap_cm-1": 157, "branch_groups": [{"branches": 44, "range_cm-1": [0, 445], "kinetic_energy_percent": {"O": 51, "Ge": 22, "Sr": 14, "Mn": 14}}, {"branches": 4, "range_cm-1": [462, 532], "kinetic_energy_percent": {"O": 77, "Ge": 22}}, {"branches": 12, "range_cm-1": [689, 878], "kinetic_energy_percent": {"O": 88, "Ge": 12}}], "zero_point_energy_meV_per_atom": 67.0, "vibrational_free_energy_meV_per_atom": {"50 K": 67, "100 K": 65, "200 K": 55, "298 K": 38, "600 K": -51, "1000 K": -225}, "vibrational_entropy_J_per_K_mol_atoms": {"50 K": 1.3, "100 K": 5.2, "200 K": 13.6, "298 K": 20.5, "600 K": 35.3, "1000 K": 47.4}, "isochoric_heat_capacity_J_per_K_mol_atoms": {"50 K": 3.1, "100 K": 8.6, "200 K": 15.5, "298 K": 19.0, "600 K": 23.0, "1000 K": 24.2}, "isochoric_specific_heat_at_298_K_J_per_g_K": 0.495, "mean_on_site_force_constant_N_per_m": {"Sr": 118, "Mn": 145, "Ge": 567, "O": 241}, "rms_displacement_along_one_axis_at_298_K_Å": {"Sr": 0.087, "Mn": 0.08, "Ge": 0.07, "O": 0.09}, "rms_displacement_along_one_axis_at_0_K_Å": {"Sr": 0.041, "Mn": 0.043, "Ge": 0.036, "O": 0.058}, "rms_displacement_by_axis_at_298_K_Å": {"Sr": {"a": 0.1, "b": 0.078, "c": 0.085}, "Mn": {"a": 0.084, "b": 0.081, "c": 0.077}, "Ge": {"a": 0.065, "b": 0.074, "c": 0.069}, "O": {"a": 0.09, "b": 0.092, "c": 0.089}}}, "structure": {"cell": {"a": 10.395, "b": 9.42, "c": 5.529, "beta": 104.74}, "sites": [["Sr", "4e", 0, 0.1914, 0.25], ["Mn", "4e", 0, 0.5936, 0.25], ["Ge", "8f", 0.2178, 0.0953, 0.7812], ["O", "8f", 0.1108, 0.413, 0.1392], ["O", "8f", 0.142, 0.2544, 0.6823], ["O", "8f", 0.1465, 0.0219, 0.0181]], "relaxed_in": "r²SCAN+U (U = 1.7 eV on Mn)", "starting_structure": "a calculated one from the Materials Project"}, "ground_state": {"method": "r²SCAN+U", "program": "dft", "energy_above_hull_meV_per_atom": 0, "magnetic_order": "antiferromagnetic"}, "notes_on_the_results": {"notes": ["The zone's boundary is listed only where a wave doubles the cell. The softest mode there has 37% of its kinetic energy on Ge, 32% on Sr, 18% on O and 14% on Mn. Sr moves furthest.", "The forces are those of its calculated antiferromagnetic order at 0 K."]}, "run_times": {"this_property": ["r²SCAN+U single point, 139 runs (spin-polarised): from 20 s (40 atoms, 48 k-points) to 2.2 min (80 atoms, 24 k-points) on 16 vCPUs (AMD EPYC), summing to 2.5 h.", "PBEsol+U single point, 2 runs (40 atoms, spin-polarised): 31 s (20 k-points) and 2.7 min (72 k-points) on 4 vCPUs.", "PBEsol+U relaxation (40 atoms, 20 k-points, spin-polarised, 6 steps): 57 s on 4 vCPUs (AMD EPYC 9R14).", "PBEsol+U single point with band energies, 2 runs (40 atoms, 72 k-points, spin-polarised): 85 s (bands at 27 k-points) and 7.3 min (bands at 59 k-points) on 4 vCPUs.", "PBEsol+U DFPT permittivity and Born charges with their ground state (40 atoms, 36 k-points, further k-points of its own for the field's response, spin-polarised): 2.0 min on 16 vCPUs (AMD EPYC).", "phonopy, phonon spectrum and thermal properties from given force constants (20 atoms): 6 s on 4 vCPUs (AMD EPYC).", "phonopy, phonon density of states from given force constants (20 atoms): 3 s on 4 vCPUs (AMD EPYC).", "phonopy, phonon dispersion from given force constants (20 atoms): 2 s on 4 vCPUs (AMD EPYC).", "Together these used 42 vCPU-hours."]}}